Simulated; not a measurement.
{"formula": "Li2FeBr4", "space_group": "Cmmm", "property": "lattice thermal conductivity", "of": {"temperature_K": 300}, "method": {"name": "the phonons' Boltzmann equation with three-phonon, four-phonon and isotope scattering but none by spins, and wave-like tunnelling between branches, on forces from r²SCAN+U", "program": "The DFT code, phono3py 4.13 and FourPhonon 1.3, with our own scripts for the force constants", "known_error": "In our tests near 300 K, some in PBEsol, crystals that were too anharmonic for this method or had imaginary modes came out at 0.3 to 4 times the measured value."}, "notes": ["The crystal is taken as perfectly ordered, and any mixing of its elements on one kind of site, as in a solid solution, would usually lower the conductivity, and greatly if their masses differ widely.", "The forces are those of the antiferromagnetic state that was calculated, at 0 K. Heat that the spins carry is left out, and so is their scattering of phonons. That scattering would lower the lattice's part, above all where the spins are disordered. In our test at 300 K, MnF₂, MnO and MnTe, and NiO and Fe₂O₃ with a U, came out at 0.7 to 1.4 times their measured conductivities, but Cr₂O₃ at 3.4 times.", "An element's sites are numbered in the order in which the structure lists them.", "Wavevectors q are in the reciprocal axes of the conventional cell.", "The remaining notes are on the crystal's structure and ground state.", "In our tests on five chlorides and bromides, the gap in r²SCAN with a U was up to 1.5 eV too narrow.", "r²SCAN+U can choose the wrong magnetic order, or give one to a crystal that really has none."], "caution": "Some of these results are doubtful; see the notes after them.", "structure": {"cell": {"a": 7.832, "b": 10.814, "c": 3.877}, "sites": [["Li", "4e", 0.25, 0.25, 0], ["Fe", "2c", 0.5, 0, 0.5], ["Br", "4g", 0.2649, 0, 0], ["Br", "4j", 0, 0.2579, 0.5]], "relaxed_in": "r²SCAN+U (U = 2.5 eV on Fe)", "starting_structure": "a calculated one from the Materials Project"}, "values": {"conductivity_W_per_m_K": null}, "ground_state": {"method": "r²SCAN+U", "program": "dft", "energy_above_hull_meV_per_atom": 2, "magnetic_order": "antiferromagnetic"}, "notes_on_the_results": {"notes": ["Those differ slightly, which adds to the error of any difference between the runs, and can by itself fail a check.", "The conductivity isn't settled, since at 300 K the calculated widths of its phonons are on average 19.7% of their frequencies, counting none as over 100%, and we trust this perturbation theory only up to 8%. Without four-phonon scattering, whose calculated rates are unsure once they are so high, the mean width would be 11.6%. The fitted force constants give no imaginary phonon.", "The solution itself came to 0.93 W/(m K), as a mean over directions. That and the figures below may be far off, and count as no values. In our tests, crystals that were too anharmonic mostly came out at 0.4 to 0.9 times their measured conductivities, but CuI at 4 times. The force constants were fitted to the forces in 72 randomly displaced supercells, with Born charges found by perturbation theory with PBEsol+U, on the crystal as relaxed in that, with a U of 3.5 eV on Fe.", "By direction, the solution came to 0.67 W/(m K) along a, 0.77 along b and 1.34 along c.", "The heat capacity is 1.69 MJ/(m³ K). In displacements as large as classical thermal motion's, the cubic forces are 27% of the harmonic ones. The strongest bonds set that figure, which says little of a loosely held atom. Over all the modes, most of which carry little heat, the phonons' widths are on average 19.7% of their frequencies, and would be 11.6% without four-phonon scattering. Four-phonon collisions make 13% of the scattering of those that carry the heat.", "Half of the heat is carried by phonons below 39 cm⁻¹, and nine tenths below 101, in a spectrum that reaches 314. Half is carried by free paths of over 6.4 nm, in modes that hold 1.6% of the heat capacity. Half is carried by phonons that are faster than 1.8 km/s, and half by those that live longer than 3.6 ps. These medians follow whichever modes still carry the heat, so more scattering can raise them.", "By frequency, in steps of 20 cm⁻¹ from zero, the shares of the heat are 21, 30, 21, 11, 6 and 5%, with 5% above 120. By branch, counted from the lowest at each wavevector, the first 6 carry 21, 32, 26, 3, 2 and 1%, and the other 15 together 14%.", "These are the 8 modes with the largest shares of the heat on this mesh of 1,530 wavevectors, each with its number of equivalent wavevectors, its frequency, speed and lifetime, and their joint share: branch 2 at q = (1/9, 0, 0), ×2, 9 cm⁻¹, 2.0 km/s, 130 ps, 3.5%; branch 3 at q = (0, 0, 1/17), ×2, 18 cm⁻¹, 3.5 km/s, 33 ps, 3.1%; branch 2 at q = (1/9, 1/5, 1/17), ×8, 18 cm⁻¹, 2.0 km/s, 20 ps, 2.1%; branch 1 at q = (0, 1/5, 0), ×2, 12 cm⁻¹, 1.9 km/s, 52 ps, 1.9%; branch 1 at q = (1/9, 0, 1/17), ×4, 14 cm⁻¹, 1.9 km/s, 36 ps, 1.8%; branch 3 at q = (1/9, 1/5, 1/17), ×8, 30 cm⁻¹, 3.0 km/s, 6.8 ps, 1.6%; branch 3 at q = (1/9, 1/5, 0), ×4, 25 cm⁻¹, 3.0 km/s, 11 ps, 1.6%; branch 3 at q = (0, 1/5, 1/17), ×4, 27 cm⁻¹, 3.3 km/s, 9.1 ps, 1.5%. The modes nearest Γ also stand for the longer waves that the mesh misses, so their shares, and those of the lowest frequencies, depend on the mesh.", "It would be 13% higher without four-phonon scattering, the same with one isotope of each element, and the same by relaxation times, which treat every collision as resisting the flow. Tunnelling between modes gives 22% of it, or 0.20 W/(m K), which is left out of the shares of the heat above. Our own correction for the longest sound waves, which phono3py's mesh samples poorly, gives 7% of the conductivity. In grains of 100 nm, whose walls scatter every phonon, it is 0.82 W/(m K), or 88% as much. That includes 0.20 W/(m K) of tunnelling, which was calculated again with the walls' scattering added to the modes' widths. Of the heat in those grains, tunnelling aside, half is carried below 44 cm⁻¹ and nine tenths below 106, and the lowest three branches carry 76%. With tunnelling, the conductivity within such a grain is 0.55 W/(m K) along a, 0.69 along b and 1.21 along c. Tunnelling isn't calculated again for the mean values without four-phonon scattering and with one isotope of each element, but is held at 0.20 W/(m K).", "By the fitted force constants, the lowest optical mode at Γ is 70 cm⁻¹, with 100% of its kinetic energy on Br (56% on Br1 and 44% on Br2); and the lowest mode of the waves that double the cell, at q = (1/2, 1/2, 0), is 30 cm⁻¹, with 77% of its kinetic energy on Br (44% on Br1 and 33% on Br2) and 22% on Fe. Under 40 cm⁻¹ the fit can be off by tens of cm⁻¹, and can hide a weak instability. A mode can be low because its atoms are heavy, so these shares needn't show which atom is held most loosely.", "At 300 K its phonons are strongly damped. Heat then also shifts their frequencies, which is left out, and can change the value by a third or more.", "A separate calculation of its harmonic spectrum, by frozen waves, found no imaginary mode at its own wavevectors."]}, "run_times": {"this_property": ["Drawing of randomly displaced supercells: 1 s on 4 vCPUs (AMD EPYC).", "r²SCAN+U single point, 30 runs (spin-polarised): from 64 s (56 atoms, 4 k-points) to 5.3 min (70 atoms, 2×2×2 k-mesh) on 16 vCPUs (AMD EPYC), summing to 75 min.", "r²SCAN+U single point, 45 runs (spin-polarised): from 9.8 min (56 atoms, 4 k-points) to 33 min (70 atoms, 4 k-points) on 16 vCPUs (AMD EPYC), summing to 14 h.", "r²SCAN+U single point (70 atoms, 2×2×2 k-mesh, spin-polarised): 32 min on 32 vCPUs (AMD EPYC).", "r²SCAN+U single point, with its SCF unconverged (70 atoms, 2×2×2 k-mesh, spin-polarised): 13 min on 16 vCPUs (AMD EPYC).", "PBEsol+U single point, 5 runs (14 atoms, spin-polarised): from 7 s (16 k-points, light settings) to 19 s (120 k-points) on 4 vCPUs (AMD EPYC), summing to 55 s.", "PBEsol+U search for the lowest filling of the orbitals, 2 runs (14 atoms, 8 k-points, spin-polarised, light settings): 7 s to 1.7 min each on 4 vCPUs (AMD EPYC).", "PBEsol+U relaxation (14 atoms, 36 k-points, spin-polarised, 6 steps): 19 s on 4 vCPUs (AMD EPYC).", "PBEsol+U single point with band energies, 2 runs (14 atoms, 120 k-points, spin-polarised): 12 s (bands at 47 k-points) and 14 s (bands at 68 k-points) on 16 vCPUs (AMD EPYC).", "PBEsol+U DFPT permittivity and Born charges with their ground state (14 atoms, 48 k-points, further k-points of its own for the field's response, spin-polarised): 44 s on 16 vCPUs (AMD EPYC).", "phono3py and FourPhonon, phonon Boltzmann transport with three-phonon scattering and randomly sampled four-phonon processes, after a fit of force constants to given forces (7 atoms, 1,530 three-phonon q-points): 4.8 min on 16 vCPUs (AMD EPYC).", "Together these used 261 vCPU-hours."]}}